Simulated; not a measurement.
{"formula": "C4H6LiN3O6", "space_group": "P-1", "property": "refractive index and optical absorption", "method": {"name": "r²SCAN+rVV10 by independent particles, moved to HSE06's gap, without excitons, local fields, phonons or spin–orbit coupling", "program": "dft", "known_error": "In our tests on three crystals of molecules or rare-gas atoms the refractive index was 6 to 9% too high, partly because their relaxed cells are denser than the measured ones."}, "notes": ["Local fields, which are strong in a molecule or a molecular ion, would lower the index most along its bonds, and can halve the birefringence, though they hardly changed a carbonate's.", "The onsets rest on HSE06's gap, which is too narrow in such crystals, and leave out excitons, which lower a real edge and so take back much of that error, or reverse it. In our two tests, that gap lay 0.3 and 0.4 eV above the measured edge of absorption.", "Coordinates of k are in the reciprocal axes of the conventional cell.", "The remaining notes are on the crystal's structure and ground state.", "In a crystal of molecules, the gap in r²SCAN+rVV10 was typically 35 to 45% narrower than by G₀W₀ in our tests."], "structure": {"cell": {"a": 5.003, "b": 7.746, "c": 10.006, "alpha": 67.61, "beta": 77.72, "gamma": 87.35}, "sites": [["Li", "2i", 0.0117, 0.1694, 0.0146], ["C", "2i", -0.0031, 0.7398, 0.7256], ["C", "2i", 0.0817, 0.7054, 0.4691], ["C", "2i", 0.1223, 0.6715, 0.6193], ["C", "2i", 0.2294, 0.1348, 0.2673], ["O", "2i", 0.1241, 0.2025, 0.5686], ["O", "2i", 0.2148, 0.0752, 0.8616], ["O", "2i", 0.2314, 0.6964, 0.1101], ["O", "2i", 0.2529, 0.6421, 0.3906], ["O", "2i", 0.2935, 0.0918, 0.1588], ["O", "2i", 0.3567, 0.0729, 0.3772], ["N", "2i", 0.1208, 0.6697, 0.8418], ["N", "2i", 0.3143, 0.5618, 0.6804], ["N", "2i", 0.3119, 0.5607, 0.8148], ["H", "2i", 0.1882, 0.1268, 0.76], ["H", "2i", 0.2312, 0.6926, 0.209], ["H", "2i", 0.273, 0.1241, 0.4579], ["H", "2i", 0.3862, 0.6248, 0.089], ["H", "2i", 0.4017, 0.0303, 0.8554], ["H", "2i", 0.4565, 0.4864, 0.6363]], "relaxed_in": "r²SCAN+rVV10", "starting_structure": "a measured one from the Crystallography Open Database"}, "values": {"refractive_index_at_long_wavelengths": 1.68, "electronic_permittivity": 2.83, "refractive_index_at_589_nm": 1.71, "refractive_index_at_589_nm_by_polarisation": {"at 44° from b": 1.45, "at 41° from c": 1.8, "at 46° from b": 1.85}, "birefringence_at_long_wavelengths": 0.378, "birefringence_at_589_nm": 0.407, "abbe_number": 34, "onset_of_direct_absorption_at_1_per_μm_eV": 5.14, "onset_above_band_gap_eV": 0.12, "onset_of_direct_absorption_at_10_per_μm_eV": 5.45, "direct_absorption_at_589_nm_per_μm": 0, "efficiency_of_an_ideal_solar_cell_0.5_μm_thick_by_direct_absorption_percent": 0.0}, "ground_state": {"method": "r²SCAN+rVV10", "program": "dft", "energy_above_hull_meV_per_atom": 149, "magnetic_order": "none"}, "notes_on_the_results": {"notes": ["Every transition is moved up by 1.16 eV, which makes the least direct gap 5.14 eV, as in HSE06. The band gap in HSE06 is 5.02 eV, and without phonons nothing is absorbed between the two.", "The transition across r²SCAN+rVV10's least direct gap, at the zone-boundary point k = (0, 0.5, 0), is weak: its Kane energy 2|p|²/m is 0.27 eV, as a mean over polarisations. That is summed over the 2 transitions within about 0.03 eV of the lowest. The first transition at that point whose mean Kane energy is 1 eV or more lies 0.48 eV higher.", "Some polarisation reaches 1 per μm at 5.14 eV, and at 5.35 eV all of them do, a spread of 0.21 eV. The first polarisation lies at 15° from c and the last at 37° from b, 85° apart.", "Up to 12 eV, the mean ε₂, smoothed by 0.1 eV, has peaks of 2.5 at 5.7 eV, 3.0 at 6.3 eV, 1.0 at 7.8 eV and 1.5 at 9.6 eV.", "The remaining notes are on the crystal's structure and ground state.", "Its volume ends 8% smaller than in the measured structure from which it began. The calculation leaves out thermal and zero-point expansion."]}, "run_times": {"this_property": ["HSE06 single point with band energies (40 atoms, 16 k-points, bands at 5 k-points): 16 s on 16 vCPUs (AMD EPYC).", "r²SCAN+rVV10 single point with independent-particle optics (40 atoms, 54 k-points, 166 bands, k·p interpolation between the k-points): 35 s on 16 vCPUs (Intel Xeon).", "r²SCAN+rVV10 single point with independent-particle optics (40 atoms, 54 k-points, 1 k-point for the optics, 59 empty bands): 22 s on 16 vCPUs (AMD EPYC).", "Together these used 19 vCPU-minutes."]}}